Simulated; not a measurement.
{"formula": "InAlO3", "space_group": "Pnma", "property": "infrared spectrum", "method": {"name": "r²SCAN, from the harmonic vibrations at Γ and the Born charges", "program": "dft", "known_error": "In our tests of r²SCAN on 200 measured infrared and Raman lines of 41 crystals, half of the frequencies were within 1.6% and nine in ten within 7%, soft ones worst, but no intensity was compared with a measurement."}, "notes": ["By symmetry, the optical modes are 7Ag + 5B1g + 7B2g + 5B3g, seen in Raman spectra alone; 9B1u + 7B2u + 9B3u, seen in infrared spectra alone; and 8Au, seen in neither.", "Only a few kinds of bond are examined in naming a mode's motion, so it may also stretch others.", "The lines are at their harmonic, transverse frequencies. Stability away from Γ wasn't calculated. Intensities are areas, averaged over directions and for a mole of the formula as it's written. A relative one has the largest as 100, and is null where symmetry forbids the line. Brackets give the direction of the field that is absorbed. Only the main shares of the kinetic energy are given.", "The remaining notes are on the crystal's structure and ground state.", "The gap in r²SCAN is typically 20 to 30% too narrow, by our tests."], "caution": "Some of these results are doubtful; see the notes after them.", "structure": {"cell": {"a": 5.243, "b": 7.387, "c": 5.054}, "sites": [["In", "4c", 0.0562, 0.25, 0.4817], ["Al", "4a", 0, 0, 0], ["O", "4c", 0.4557, 0.25, 0.6113], ["O", "8d", 0.2006, 0.5587, 0.6973]], "relaxed_in": "r²SCAN", "starting_structure": "a calculated one from the Open Quantum Materials Database"}, "values": {"infrared_active_lines": 25, "strongest_line_cm-1": 487, "its_intensity_km_per_mol": 539, "total_intensity_km_per_mol": 3950, "highest_polar_longitudinal_frequency_cm-1": 759, "lines": [{"frequency_cm-1": 101, "symmetry": "Au", "relative_intensity": null, "raman_active": false, "kinetic_energy": "In 87%"}, {"frequency_cm-1": 122, "symmetry": "B2u (∥ b)", "relative_intensity": 64, "raman_active": false, "kinetic_energy": "O 71%, In 21%"}, {"frequency_cm-1": 131, "symmetry": "B3g", "relative_intensity": null, "raman_active": true, "kinetic_energy": "In 93%"}, {"frequency_cm-1": 136, "symmetry": "Ag", "relative_intensity": null, "raman_active": true, "kinetic_energy": "In 96%"}, {"frequency_cm-1": 144, "symmetry": "B3u (∥ a)", "relative_intensity": 4, "raman_active": false, "kinetic_energy": "In 83%"}, {"frequency_cm-1": 145, "symmetry": "B2g", "relative_intensity": null, "raman_active": true, "kinetic_energy": "In 96%"}, {"frequency_cm-1": 159, "symmetry": "B1u (∥ c)", "relative_intensity": 1, "raman_active": false, "kinetic_energy": "In 87%"}, {"frequency_cm-1": 166, "symmetry": "Ag", "relative_intensity": null, "raman_active": true, "kinetic_energy": "In 72%, O 28%"}, {"frequency_cm-1": 176, "symmetry": "B1g", "relative_intensity": null, "raman_active": true, "kinetic_energy": "In 84%, O 16%"}, {"frequency_cm-1": 203, "symmetry": "B2g", "relative_intensity": null, "raman_active": true, "kinetic_energy": "In 98%"}, {"frequency_cm-1": 214, "symmetry": "Au", "relative_intensity": null, "raman_active": false, "kinetic_energy": "O 68%, Al 22%"}, {"frequency_cm-1": 239, "symmetry": "B1u (∥ c)", "relative_intensity": 49, "raman_active": false, "kinetic_energy": "O 48%, In 34%, Al 18%"}, {"frequency_cm-1": 258, "symmetry": "B1g", "relative_intensity": null, "raman_active": true, "kinetic_energy": "O 93%"}, {"frequency_cm-1": 260, "symmetry": "B3u (∥ a)", "relative_intensity": 38, "raman_active": false, "kinetic_energy": "O 40%, In 38%, Al 22%"}, {"frequency_cm-1": 261, "symmetry": "B2u (∥ b)", "relative_intensity": 7, "raman_active": false, "kinetic_energy": "Al 53%, O 33%"}, {"frequency_cm-1": 277, "symmetry": "Ag", "relative_intensity": null, "raman_active": true, "kinetic_energy": "O 74%, In 26%"}, {"frequency_cm-1": 315, "symmetry": "B3u (∥ a)", "relative_intensity": 0, "raman_active": false, "kinetic_energy": "O 60%, Al 37%"}, {"frequency_cm-1": 323, "symmetry": "Au", "relative_intensity": null, "raman_active": false, "kinetic_energy": "Al 71%, O 29%"}, {"frequency_cm-1": 341, "symmetry": "Au", "relative_intensity": null, "raman_active": false, "kinetic_energy": "Al 64%, O 36%"}, {"frequency_cm-1": 342, "symmetry": "B2g", "relative_intensity": null, "raman_active": true, "kinetic_energy": "O 99%"}, {"frequency_cm-1": 352, "symmetry": "B3g", "relative_intensity": null, "raman_active": true, "kinetic_energy": "O 94%"}, {"frequency_cm-1": 372, "symmetry": "Ag", "relative_intensity": null, "raman_active": true, "kinetic_energy": "O 98%"}, {"frequency_cm-1": 383, "symmetry": "B1u (∥ c)", "relative_intensity": 8, "raman_active": false, "kinetic_energy": "Al 50%, O 48%"}, {"frequency_cm-1": 385, "symmetry": "B2u (∥ b)", "relative_intensity": 80, "raman_active": false, "kinetic_energy": "Al 79%, O 20%", "motion": "stretches Al–O"}, {"frequency_cm-1": 391, "symmetry": "B3u (∥ a)", "relative_intensity": 22, "raman_active": false, "kinetic_energy": "O 70%, Al 30%"}, {"frequency_cm-1": 394, "symmetry": "B1g", "relative_intensity": null, "raman_active": true, "kinetic_energy": "O 96%"}, {"frequency_cm-1": 398, "symmetry": "B1u (∥ c)", "relative_intensity": 28, "raman_active": false, "kinetic_energy": "Al 50%, O 46%"}, {"frequency_cm-1": 434, "symmetry": "B2u (∥ b)", "relative_intensity": 42, "raman_active": false, "kinetic_energy": "O 56%, Al 41%", "motion": "stretches Al–O"}, {"frequency_cm-1": 435, "symmetry": "B2g", "relative_intensity": null, "raman_active": true, "kinetic_energy": "O 97%"}, {"frequency_cm-1": 443, "symmetry": "B3g", "relative_intensity": null, "raman_active": true, "kinetic_energy": "O 100%", "motion": "stretches Al–O"}, {"frequency_cm-1": 445, "symmetry": "B3u (∥ a)", "relative_intensity": 61, "raman_active": false, "kinetic_energy": "Al 48%, O 48%"}, {"frequency_cm-1": 459, "symmetry": "B1u (∥ c)", "relative_intensity": 17, "raman_active": false, "kinetic_energy": "O 50%, Al 48%"}, {"frequency_cm-1": 461, "symmetry": "Au", "relative_intensity": null, "raman_active": false, "kinetic_energy": "O 74%, Al 26%", "motion": "stretches Al–O"}, {"frequency_cm-1": 467, "symmetry": "Ag", "relative_intensity": null, "raman_active": true, "kinetic_energy": "O 100%", "motion": "stretches Al–O"}, {"frequency_cm-1": 467, "symmetry": "B3u (∥ a)", "relative_intensity": 77, "raman_active": false, "kinetic_energy": "Al 59%, O 33%", "motion": "stretches Al–O"}, {"frequency_cm-1": 470, "symmetry": "B1g", "relative_intensity": null, "raman_active": true, "kinetic_energy": "O 100%", "motion": "stretches Al–O"}, {"frequency_cm-1": 474, "symmetry": "Au", "relative_intensity": null, "raman_active": false, "kinetic_energy": "Al 96%", "motion": "stretches Al–O"}, {"frequency_cm-1": 481, "symmetry": "B2u (∥ b)", "relative_intensity": 49, "raman_active": false, "kinetic_energy": "Al 90%", "motion": "stretches Al–O"}, {"frequency_cm-1": 487, "symmetry": "B1u (∥ c)", "relative_intensity": 100, "raman_active": false, "kinetic_energy": "Al 57%, O 37%", "motion": "stretches Al–O"}, {"frequency_cm-1": 509, "symmetry": "Ag", "relative_intensity": null, "raman_active": true, "kinetic_energy": "O 97%"}, {"frequency_cm-1": 532, "symmetry": "B1u (∥ c)", "relative_intensity": 20, "raman_active": false, "kinetic_energy": "O 65%, Al 34%", "motion": "stretches Al–O"}, {"frequency_cm-1": 543, "symmetry": "Au", "relative_intensity": null, "raman_active": false, "kinetic_energy": "O 88%", "motion": "stretches Al–O"}, {"frequency_cm-1": 551, "symmetry": "B3u (∥ a)", "relative_intensity": 27, "raman_active": false, "kinetic_energy": "O 61%, Al 37%", "motion": "stretches Al–O"}, {"frequency_cm-1": 556, "symmetry": "B3g", "relative_intensity": null, "raman_active": true, "kinetic_energy": "O 100%"}, {"frequency_cm-1": 585, "symmetry": "B2g", "relative_intensity": null, "raman_active": true, "kinetic_energy": "O 98%"}, {"frequency_cm-1": 590, "symmetry": "Ag", "relative_intensity": null, "raman_active": true, "kinetic_energy": "O 99%"}, {"frequency_cm-1": 599, "symmetry": "B1u (∥ c)", "relative_intensity": 12, "raman_active": false, "kinetic_energy": "O 82%, Al 16%"}, {"frequency_cm-1": 599, "symmetry": "B2u (∥ b)", "relative_intensity": 4, "raman_active": false, "kinetic_energy": "O 94%", "motion": "stretches Al–O"}, {"frequency_cm-1": 600, "symmetry": "B2u (∥ b)", "relative_intensity": 0, "raman_active": false, "kinetic_energy": "O 91%", "motion": "stretches Al–O"}, {"frequency_cm-1": 606, "symmetry": "B2g", "relative_intensity": null, "raman_active": true, "kinetic_energy": "O 100%"}, {"frequency_cm-1": 635, "symmetry": "B1g", "relative_intensity": null, "raman_active": true, "kinetic_energy": "O 96%", "motion": "stretches Al–O"}, {"frequency_cm-1": 644, "symmetry": "B3u (∥ a)", "relative_intensity": 11, "raman_active": false, "kinetic_energy": "O 91%", "motion": "stretches Al–O"}, {"frequency_cm-1": 654, "symmetry": "Au", "relative_intensity": null, "raman_active": false, "kinetic_energy": "O 93%", "motion": "stretches Al–O"}, {"frequency_cm-1": 665, "symmetry": "B3u (∥ a)", "relative_intensity": 3, "raman_active": false, "kinetic_energy": "O 65%, Al 34%"}, {"frequency_cm-1": 681, "symmetry": "B1u (∥ c)", "relative_intensity": 9, "raman_active": false, "kinetic_energy": "O 95%", "motion": "stretches Al–O"}, {"frequency_cm-1": 701, "symmetry": "B2g", "relative_intensity": null, "raman_active": true, "kinetic_energy": "O 100%", "motion": "stretches Al–O"}, {"frequency_cm-1": 705, "symmetry": "B3g", "relative_intensity": null, "raman_active": true, "kinetic_energy": "O 100%", "motion": "stretches Al–O"}]}, "ground_state": {"method": "r²SCAN", "program": "dft", "energy_above_hull_meV_per_atom": 47, "magnetic_order": "none"}, "notes_on_the_results": {"notes": ["The second strongest line, at 385 cm⁻¹, is 80% as strong as the strongest, so a small error could make them change places.", "The Born charges, as means over directions and each element's atoms, are 3.51 for In, 3.03 for Al and −2.18 for O.", "The remaining notes are on the crystal's structure and ground state.", "Another structure of this formula, one from the Materials Project in space group P6_3/mmc, lies 15 meV per atom below the crystal."]}, "run_times": {"this_property": ["r²SCAN DFPT Γ-point phonons, permittivity and Born charges with their ground state (20 atoms, 75 k-points, further k-points of its own for the field's response): 46 s on 16 vCPUs (AMD EPYC)."]}}